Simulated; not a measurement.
{"formula": "MgZnS2", "space_group": "Pmn2_1", "property": "Seebeck coefficient against doping and temperature", "of": {"carriers": "electrons"}, "method": {"name": "Boltzmann equation at a constant relaxation time, on HSE06's bands with spin–orbit coupling, as our own script fitted them to its levels and r²SCAN's", "program": "The DFT code and BoltzTraP2 26.3.1", "known_error": "In our only tests with gaps over 1 eV in r²SCAN, on three oxides and TiCoSb, whose gaps reach 2.2 eV, it fell short of all 14 measured coefficients, typically by a third."}, "notes": ["BoltzTraP2 interpolated the bands from 122 k-points that symmetry leaves distinct, and misses further points near the edges by about 1 meV.", "Each mass is that of one parabolic band with as many electrons and the same conductivity or Seebeck coefficient.", "The values without an axis are for grains of all orientations side by side.", "While one sign of carrier conducts, the coefficient depends on how the relaxation time changes with energy, and not on its length. The second set of values has scattering in proportion to the density of states, which in doped crystals missed measurements by more, nearly always falling short, and sometimes had the wrong sign.", "The highest power factor is sought among the dopings of 10¹⁷ to 10²¹ per cm³ that give the coefficient the carriers' own sign, and leave the Fermi level within 0.5 eV of the gap.", "Doping only moves the Fermi level in the static crystal's bands, which is crude at 10²¹ per cm³. Phonon drag and polarons are left out, and whether the crystal can be so doped or so heated isn't calculated.", "The remaining notes are on the crystal's structure and ground state.", "The gap in r²SCAN is typically 20 to 30% too narrow, by our tests."], "caution": "Some of these results are doubtful; see the notes after them.", "structure": {"cell": {"a": 3.906, "b": 6.812, "c": 6.344}, "sites": [["Mg", "2a", 0, 0.0871, 0], ["Zn", "2a", 0, 0.4197, 0.4992], ["S", "2a", 0, 0.0943, 0.6158], ["S", "2a", 0, 0.427, 0.1282]], "relaxed_in": "r²SCAN", "starting_structure": "a calculated one from the Alexandria database"}, "values": {"net_doping_per_cm3": [1e+18, 1e+19, 1e+20, 1e+21], "seebeck_coefficient_microvolt_per_K": {"300 K": [-311, -134, -35, null], "600 K": [-401, -210, -69, null], "900 K": [-455, -261, -101, null]}, "seebeck_coefficient_with_scattering_by_density_of_states_microvolt_per_K": {"300 K": [-262, -96, -17, null], "600 K": [-350, -164, -36, null], "900 K": [-401, -209, -55, null]}, "seebeck_coefficient_by_axis_microvolt_per_K": {"a": {"300 K": [-311, -134, -36, null], "600 K": [-401, -211, -71, null], "900 K": [-457, -263, -104, null]}, "b": {"300 K": [-311, -134, -35, null], "600 K": [-401, -211, -69, null], "900 K": [-455, -262, -101, null]}, "c": {"300 K": [-310, -133, -35, null], "600 K": [-400, -210, -67, null], "900 K": [-453, -259, -96, null]}}, "conductivity_over_relaxation_time_1e18_per_ohm_m_s": {"300 K": [0.11, 1.1, 9.7, null], "600 K": [0.11, 1.1, 9.5, null], "900 K": [0.1, 1.0, 9.3, null]}, "conductivity_over_relaxation_time_by_axis_1e18_per_ohm_m_s": {"a": {"300 K": [0.12, 1.2, 10, null], "600 K": [0.12, 1.1, 10, null], "900 K": [0.11, 1.1, 10, null]}, "b": {"300 K": [0.11, 1.0, 9.0, null], "600 K": [0.1, 1.0, 8.9, null], "900 K": [0.098, 0.96, 8.7, null]}, "c": {"300 K": [0.12, 1.1, 9.6, null], "600 K": [0.11, 1.1, 9.4, null], "900 K": [0.1, 1.0, 9.1, null]}}, "fermi_level_above_the_conduction_band_bottom_eV": {"300 K": [-0.02, 0.06, 0.3, null], "600 K": [-0.11, 0.03, 0.29, null], "900 K": [-0.22, -0.02, 0.27, null]}, "conductivity_mass_in_electron_masses": {"300 K": [0.25, 0.25, 0.29, null], "600 K": [0.26, 0.26, 0.3, null], "900 K": [0.27, 0.27, 0.3, null]}, "seebeck_mass_in_electron_masses": {"300 K": [0.24, 0.24, 0.25, null], "600 K": [0.24, 0.24, 0.26, null], "900 K": [0.25, 0.25, 0.26, null]}, "highest_power_factor_over_relaxation_time_1e10_W_per_m_K2_s": {"300 K": 2.0, "600 K": 5.5, "900 K": 9.8}, "doping_at_that_power_factor_per_cm3": {"300 K": 1e+19, "600 K": 3e+19, "900 K": 5e+19}, "seebeck_coefficient_at_that_power_factor_microvolt_per_K": {"300 K": -131, "600 K": -136, "900 K": -136}, "gap_of_these_bands_eV": 3.87}, "ground_state": {"method": "r²SCAN", "program": "dft", "energy_above_hull_meV_per_atom": 26, "magnetic_order": "none"}, "notes_on_the_results": {"notes": ["The bands are r²SCAN's, corrected by a fit to HSE06's own levels at 46 k-points. Near the edges the fit misses a point that is left out of it by about 2 meV, on average.", "The bands have a gap of 3.87 eV, against a gap of 3.31 eV in r²SCAN with spin–orbit coupling.", "Within 0.3 eV of their bottom, the conduction bands have minima at Γ (one valley).", "A null Seebeck coefficient at one doping is where the Fermi level would lie over 0.5 eV beyond the gap, which wasn't calculated."]}, "run_times": {"this_property": ["r²SCAN+SOC single point with band energies, 3 runs (8 atoms, 54 k-points): from 9 s (bands at 29 k-points) to 14 s (bands at 67 k-points) on 16 vCPUs (Intel Xeon), summing to 37 s.", "r²SCAN+SOC single point with band energies (8 atoms, 54 k-points, bands at 12 k-points): 30 s on 4 vCPUs (Intel Xeon).", "Gaussian-process model of a hybrid's correction to the bands, 3 runs: 1 to 2 s each on 4 vCPUs (AMD EPYC), summing to 4 s.", "HSE06+SOC single point with band energies, 2 runs (8 atoms, 45 k-points, light settings): 81 s (bands at 15 k-points) and 93 s (bands at 19 k-points) on 16 vCPUs (Intel Xeon).", "BoltzTraP2, band interpolation and Boltzmann transport (8 atoms, 16 bands, 122 irreducible k-points): 5 s on 4 vCPUs (AMD EPYC).", "BoltzTraP2, band interpolation and search for valleys (8 atoms, 16 bands, 122 irreducible k-points): 3 s on 4 vCPUs (AMD EPYC).", "Together these used 59 vCPU-minutes."]}}